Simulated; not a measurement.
{"series": "Interstitial Na at the dislocations of Ge", "what_changes": "the dislocation", "about": "These values are gathered from the members' own records, and the series may have further members that aren't given here. A pair of members is compared in the methods that have both. The methods disagree on it if two put it in opposite orders, each by more than any stated margin, and it's otherwise too close to tell if one is within that margin. Signs are counted likewise. A percentage is null where the mean size is within the margin. Agreement between methods doesn't show that they're right.", "quantities": [{"quantity": "the binding energy at the best place found, with the Fermi level at mid-gap unless a note says otherwise, in eV (positive for attraction)", "methods_and_checks": ["Plane-wave PAW DFT, on periodic arrays of dislocations 1 to 4 nm apart. r²SCAN relaxed the structures, and the other methods are single points. This kind of calculation missed its small check against measurements. In Si, r²SCAN binds neutral O 44% and neutral B 90% more strongly than measured, and neutral Au 53% more weakly, though measurements average over sites. A weaker check of sites, mostly against images of nitride alloys, passed with 9 of 10: in eight cases in GaN, AlN and diamond (four from one experiment) r²SCAN puts the solute on the observed side of the core, as its size alone would, and in GaN it picks the dislocation that gathers more Al, but not the one that gathers more Mg. Binding energies in other hosts, and the charge levels, are unchecked."], "members": [{"member": "30° Shockley partial", "note": "Its charge is +1 at the core and +1 in the perfect crystal. Its record lists doubts.", "r²SCAN": 1.33, "HSE06": 1.34, "dielectric-dependent r²SCAN hybrid": 1.33}, {"member": "90° Shockley partial (double period)", "note": "Its charge is +1 at the core and +1 in the perfect crystal. Its record lists doubts.", "r²SCAN": 1.04, "HSE06": 1.04, "dielectric-dependent r²SCAN hybrid": 1.04}, {"member": "90° Shockley partial (single period)", "note": "Its charge is +1 at the core and +1 in the perfect crystal. Its record lists doubts.", "r²SCAN": 1.04, "HSE06": 1.04, "dielectric-dependent r²SCAN hybrid": 1.04}, {"member": "Lomer edge dislocation", "note": "Its charge is +1 at the core and +1 in the perfect crystal. Its Fermi level is 12% of the way up the gap. In r²SCAN the clean cell would itself take up charge at that Fermi level, so the neutral line isn't the true reference there. Its record lists other doubts.", "r²SCAN": 1.31, "HSE06": 1.3, "dielectric-dependent r²SCAN hybrid": 1.31}, {"member": "perfect screw dislocation (glide set)", "note": "Its charge is +1 at the core and +1 in the perfect crystal. Its Fermi level is 48% of the way up the gap. In r²SCAN the clean cell would itself take up charge at that Fermi level, so the neutral line isn't the true reference there. Its record lists other doubts.", "r²SCAN": 1.1, "HSE06": 1.1, "dielectric-dependent r²SCAN hybrid": 1.1}], "agreement": {"margin": 0.03, "all methods": {"on_each_member's_sign": {"agree": 5, "disagree": 0}, "on_each_pair's_order": {"agree": 8, "disagree": 0, "too_close_to_tell": 2}}, "HSE06 against r²SCAN": {"on_each_member's_sign": {"agree": 5, "disagree": 0}, "on_each_pair's_order": {"agree": 8, "disagree": 0, "too_close_to_tell": 2}, "mean_difference": 0.0, "mean_absolute_difference_as_percent_of_the_mean_size": 0.3, "mean_absolute_difference_in_changes_between_members_as_percent_of_their_mean_size": 4.7}, "dielectric-dependent r²SCAN hybrid against r²SCAN": {"on_each_member's_sign": {"agree": 5, "disagree": 0}, "on_each_pair's_order": {"agree": 8, "disagree": 0, "too_close_to_tell": 2}, "mean_difference": 0.0, "mean_absolute_difference_as_percent_of_the_mean_size": 0.0, "mean_absolute_difference_in_changes_between_members_as_percent_of_their_mean_size": 0.0}}}]}